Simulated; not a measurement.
{"formula": "Y2Mn5B4", "space_group": "Fmmm", "property": "plasma frequency and Fermi velocity", "method": {"name": "r²SCAN", "program": "The DFT code and BoltzTraP2 26.3.1", "known_error": "In our tests on 28 metals, its plasma frequencies missed the measured ones by 13% in the median and were mostly too high, most of all in the magnets Fe and FeSn, at 1.7 and 2.6 times the measured."}, "notes": ["BoltzTraP2 interpolated the bands from 280 irreducible k-points. The sums over the Fermi surface are at 300 K, without spin–orbit coupling. The plasma frequency is Drude's, unscreened. All electrons are taken to have one mean free path λ, which isn't calculated. Correlations that make electrons heavier are left out.", "These are the figures of the magnetic order that is given, and can change much with that order.", "The remaining notes are on the crystal's structure and ground state.", "r²SCAN can give a metal moments that are too large, or that the real one lacks, and can choose the wrong order."], "structure": {"cell": {"a": 5.199, "b": 9.719, "c": 10.984}, "sites": [["Y", "8i", 0, 0, 0.351], ["Mn", "4a", 0, 0, 0], ["Mn", "8e", 0.25, 0.25, 0], ["Mn", "8f", 0.25, 0.25, 0.25], ["B", "16m", 0, 0.156, 0.1352]], "relaxed_in": "r²SCAN", "starting_structure": "a calculated one from the Open Quantum Materials Database"}, "values": {"plasma_frequency_eV": 2.36, "rms_fermi_velocity_1e5_m_per_s": 2.56, "resistivity_times_mean_free_path_1e-16_ohm_m2": 24.0, "lowest_plasma_frequency_eV": 2.12, "highest_plasma_frequency_eV": 2.62, "resistivity_times_mean_free_path_along_best_axis_1e-16_ohm_m2": 20.0, "resistivity_times_mean_free_path_along_worst_axis_1e-16_ohm_m2": 31.7, "spin_polarisation_of_current_percent": 15}, "ground_state": {"method": "r²SCAN", "program": "dft", "energy_above_hull_meV_per_atom": 89, "magnetic_order": "ferromagnetic"}, "notes_on_the_results": {"notes": ["The plasma frequency is 2.62 eV along b, 2.33 along a and 2.12 along c, with a root mean square of 2.36.", "The resistivity times λ is 20.0 × 10⁻¹⁶ Ω m² along b, 22.9 along a and 31.7 along c, with a harmonic mean of 24.0.", "The mean plasma frequency is 1.79 eV for the majority spin and 1.54 eV for the minority spin, which add in squares. In these sums the two spins have 0.17 and 0.25 states per eV and atom, with root-mean-square velocities of 3.04 and 2.16 × 10⁵ m/s. With one relaxation time, the current's spin polarisation is 15%, in favour of the majority spin."]}, "run_times": {"this_property": ["r²SCAN single point with band energies, 3 runs (11 atoms, 768 k-points, spin-polarised): from 20 s (bands at 115 k-points) to 27 s (bands at 320 k-points) on 16 vCPUs (AMD EPYC), summing to 73 s.", "BoltzTraP2, band interpolation and Boltzmann transport, 2 runs (11 atoms, 13 bands): 5 s (115 irreducible k-points) and 5 s (280 irreducible k-points) on 4 vCPUs (AMD EPYC).", "Together these used 20 vCPU-minutes."]}}